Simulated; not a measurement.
{"formula": "RhIr5B4", "space_group": "C2/m", "property": "optical response and colour of a metal", "method": {"name": "r²SCAN", "program": "dft", "known_error": "In our tests on 21 metals, its reflectance near 633 nm missed the measured one by 4 percentage points in the median, but by 19 to 28 in copper, TiN and AuAl₂, and in an earlier test by 38 in VN."}, "notes": ["The spectrum is that of independent particles, without local fields or spin–orbit coupling. The free electrons' damping isn't calculated, but taken as 0.1 eV. The transitions between bands are smeared by 0.1 eV, and their lifetimes, which would smooth peaks and dips, are left out.", "A reflectance is a flat surface's at normal incidence, and the colour is that of its mirror reflection in daylight. They and ε are means over polarisations. The film is free-standing and has that mean ε, and the sunlight is AM1.5G. The sphere is far smaller than the wavelength, and a value for a range is a mean over photon energy.", "The lowest plasmon is taken as the first energy at which ε₁ rises through zero with an ε₂ under 2, or under 5 if that zero is sharp."], "structure": {"cell": {"a": 15.509, "b": 2.828, "c": 5.708, "beta": 111.32}, "sites": [["Rh", "2a", 0, 0, 0], ["Ir", "2c", 0, 0, 0.5], ["Ir", "4i", 0.3287, 0, 0.3323], ["Ir", "4i", 0.3292, 0, 0.8274], ["B", "4i", 0.1261, 0, 0.8758], ["B", "4i", 0.4324, 0, 0.683]], "relaxed_in": "r²SCAN", "starting_structure": "a calculated one from the Alexandria database"}, "values": {"unscreened_plasma_energy_of_free_electrons_eV": 6.29, "least_unscreened_plasma_energy_over_polarisations_eV": 5.44, "polarisation_of_plasmon_and_onset": "in the direction in which the crystal conducts best", "lowest_plasmon_eV": null, "interband_onset_eV": null, "reflectance_percent": {"450 nm": 45, "550 nm": 54, "633 nm": 57, "650 nm": 57}, "permittivity_at_633_nm": {"ε1": -1.5, "ε2": 14}, "interband_ε2": {"0.5 eV": 73, "0.75 eV": 43, "1 eV": 31, "1.25 eV": 21, "1.5 eV": 16, "2 eV": 14, "3 eV": 14, "5 eV": 10}, "plasmonic_quality_−ε1/ε2_at_633_nm": 0.1, "colour_CIELAB": {"L*": 78, "a*": 1, "b*": 8, "C*": 8}, "sunlight_absorbed_by_an_opaque_piece_percent": 36, "daylight_through_a_10_nm_film_percent": 29, "width_of_hyperbolic_range_eV": 0.0, "absorption_of_a_small_sphere_in_water_um2_per_um3": {"400 to 700 nm": 17, "700 to 1350 nm": 5.4}, "mean_interband_ε2_from_800_to_2500_nm": 34}, "ground_state": {"method": "r²SCAN", "program": "dft", "energy_above_hull_meV_per_atom": 6, "magnetic_order": "none"}, "notes_on_the_results": {"notes": ["The free electrons' plasma energy is 6.29 eV (7.1 along b, 6.2 along c and 5.4 perpendicular to the bc plane). The plasmon is given for light polarised in the direction in which the crystal conducts best. That polarisation's ε₁ first rises through zero at 2.79 eV, but with an ε₂ of 10 that is too damped to count as a plasmon. That polarisation has no plasmon up to 24 eV.", "For light polarised in the direction in which the crystal conducts best, the ε₂ of the transitions between bands is already over 1 at 0.3 eV, the lowest energy that is looked at, so no onset is given.", "At 633 nm, by axis, ε is −9.4 + 15i along b, −7.5 + 12i perpendicular to the bc plane and 13 + 16i along c. Depending on the polarisation, the reflectance runs from 45 to 64%, a contrast of 19 points.", "The absorption of a small sphere of it in water has no strong, clear peak between 0.5 and 5 eV, but rises to 42 μm² per μm³ by 5 eV. The sphere's plasmon needs ε₁ near −3.5 and a small ε₂.", "From 2.97 eV to 4.33 eV, ε₁ is negative for one polarisation and positive for another, and that is the widest of several such stretches. But to count as hyperbolic it has to be larger in size than ε₂ in both, and no such range is 0.05 eV wide. Within that stretch it comes nearest at 3.16 eV, where ε is −3.3 + 16i along c and 3.4 + 11i perpendicular to the bc plane."]}, "run_times": {"this_property": ["r²SCAN single point with independent-particle optics (10 atoms, 512 k-points, 256-point k-mesh for the optics, 128 bands, k·p interpolation between the k-points): 2.5 min on 4 vCPUs (AMD EPYC)."]}}